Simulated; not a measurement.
{"formula": "RbTmSeS", "space_group": "R3m", "property": "relaxed structure and formation energy", "method": {"name": "r²SCAN+rVV10", "program": "our DFT code"}, "notes": ["A learned potential took the relaxation's first steps, and DFT finished it. No distortion of lower symmetry was looked for, except any that an order of spins or orbitals brings, so the crystal may be unstable against one.", "The hull is built from a list of measured and predicted phases of these elements, in the same method. Most of those were relaxed by a learned potential and then loosely by DFT, which in a few left the potential's cell as it was.", "Our list of phases has no other structure of this formula, so none was compared.", "Tm is calculated as trivalent, with its 4f electrons held in the core, so their moment and levels are left out. Its PAW file is pslibrary's, regenerated with an added f projector that was set by agreement with VASP.", "Holding 4f in the core leaves false steps in formation energy from one lanthanide to the next. The energy above the hull mostly cancels these steps. A frozen 4f shell overstates the lanthanides' contraction. In our r²SCAN tests against measured cells, insulators' volumes were typically 2% too large with Pr or Nd and 1 to 2% too small with Dy to Tm, against 0.5% too large with Y, La or Lu. Tm's empty 4f level may really lie below the conduction band, and narrow the gap.", "The gap in r²SCAN+rVV10 is usually too narrow, unless a real 4f level lies inside it."], "structure": {"cell": {"a": 4.054, "c": 23.242}, "sites": [["Rb", "3a", 0, 0, 0], ["Tm", "3a", 0, 0, 0.4948], ["Se", "3a", 0, 0, 0.2294], ["S", "3a", 0, 0, 0.7674]], "relaxed_in": "r²SCAN+rVV10", "before_relaxation": {"source": "a calculated one from the Open Quantum Materials Database", "space_group": "R3m", "cell": {"a": 4.106, "c": 23.483}, "sites": [["Rb", "3a", 0, 0, 0], ["Tm", "3a", 0, 0, 0.4955], ["Se", "3a", 0, 0, 0.2302], ["S", "3a", 0, 0, 0.7689]]}}, "values": {"formation_energy_eV_per_atom": -2.1, "energy_above_hull_meV_per_atom": 5, "band_gap_eV": 2.36, "gap_is_direct": false, "least_direct_gap_eV": 3.17, "density_g_per_cm3": 5.5, "volume_Å3_per_atom": 27.56, "magnetic_order_without_4f_moments": "none", "dimensions_of_bonding": 3, "is_polar": true, "nearest_neighbours_Å": {"Tm–S": 2.73, "Tm–Se": 2.82, "Rb–S": 3.31}, "neighbours": {"Rb": "3 S at 3.31 Å and 3 Se at 3.36 Å", "Tm": "3 S at 2.73 Å and 3 Se at 2.82 Å [TmS₃Se₃ octahedron, angles 86 to 96°]", "Se": "3 Tm at 2.82 Å and 3 Rb at 3.36 Å", "S": "3 Tm at 2.73 Å and 3 Rb at 3.31 Å"}, "lowest_mixture_of_other_formulas": [{"formula": "RbTmS2", "space_group": "R-3m", "share_of_atoms": 0.5, "formation_energy_eV_per_atom": -2.182, "structure_is_from": "the Materials Project"}, {"formula": "RbTmSe2", "space_group": "R-3m", "share_of_atoms": 0.5, "formation_energy_eV_per_atom": -2.028, "structure_is_by_analogy": true}], "energy_above_that_mixture_meV_per_atom": 5}, "notes_on_the_results": {"notes": ["Through its 3 Se and 3 S, Tm shares edges with 6 Tm. That count leaves out Rb.", "The formation energy is relative to bcc Rb, hcp Tm (taken without spin, though weak 5d moments would lower that metal by about 25 meV per atom in r²SCAN with 4f frozen), trigonal Se and orthorhombic S₈.", "No moments survive from a start with parallel spins.", "The band gap is indirect, from Γ to the zone-boundary point k = (0, 0.5, 1). The least direct gap lies at the zone-boundary point k = (0, 0.5, 1). Here k is in the reciprocal axes of the conventional cell."], "on_the_method": {"known_error": "On compounds with a large volume per atom in our tests, it missed measured formation enthalpies by 0.06 eV per atom and volumes by 1.7% on average. Its competing phases and elements may have used any of our builds. Put on one zero, their energies agreed within 0.13 meV per atom in nine of ten, but about one magnetic run in fifty ended in another state."}}, "run_times": {"relaxation_and_ground_state": ["The learned potential PET-OMat, first guess at the structure, which DFT may not use (4 atoms): 12 s on 4 vCPUs (AMD EPYC).", "Our DFT code, r²SCAN+rVV10 single point, 2 runs (4 atoms): 12 s (392 k-points) and 19 s (100 k-points, spin-polarised) on 4 vCPUs (Intel Xeon).", "Our DFT code, r²SCAN+rVV10 relaxation (4 atoms, 100 k-points, 5 steps): 7 s on 4 vCPUs (Intel Xeon).", "Our DFT code, r²SCAN+rVV10 single point with band energies, 2 runs (4 atoms, 100 k-points): 6 s (bands at 8 k-points) and 15 s (bands at 68 k-points) on 4 vCPUs (Intel Xeon).", "Together these used 4.7 vCPU-minutes."]}}